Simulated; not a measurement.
{"material": "amorphous Ge₄₄Sb₅Te₂₈Se₂₃", "family": "selector and phase-change alloys", "design": {"base": "Ge", "second": "Se", "second_percent": 23, "third": "Te", "third_percent": 28, "fourth": "Sb", "fourth_percent": 5}, "nominal_atomic_percent": {"Ge": 44.0, "Sb": 5.0, "Se": 23.0, "Te": 28.0}, "method": "One cell of this glass, which learned potentials quenched from the melt and DFT then relaxed. One cell's values scatter about the glass's. The melts were cooled under a load, which was chosen to bring six trial glasses near their measured densities. So fast a quench leaves more disorder than a real glass has, and the composition may really crystallise or unmix. The cells were relaxed in r²SCAN+rVV10 at one k-point, without spin, first by VASP and then more tightly by our DFT code, which moved this cell's atoms by up to 0.65 Å. The density, the neighbours, the spectrum and HSE06's levels are our DFT code's, of the cells as it left them. The moduli, the formation energy and any dielectric constant are VASP's, of the cells as VASP had left them. A cell counts as relaxed if no force is over 0.15 eV/Å. A learned potential proposes how the ions follow a strain or a field, and directions in which it slides are pinned. That can leave one cell's modulus a fifth too high. The moduli are Voigt's averages, an upper bound. Neighbours are counted within 0.4 Å of the sum of their covalent radii but not across four-membered rings, and their means are over the atoms. The mean bond length averages each kind of bond's median. The formation energy is from the elements' crystals and molecules, whose runs had their own cutoff and k-meshes, with no correction. The electrons' responses are plain r²SCAN's. The spectrum is our DFT code's, of independent electrons on a 2×2×2 mesh, with the empty bands raised by HSE06's shift. Tauc's line is fitted where α is 100,000 to 400,000 per cm. The index is at 1550 nm, from that spectrum alone. The index leaves out the defects' absorption, below the Tauc gap or under 0.25 eV in r²SCAN. A nearly gapless cell's index can be a fifth from the others'. In plain r²SCAN this cell's gap is 0.31 eV at Γ, but 0.08 eV on the spectrum's mesh, so a gap at Γ overstates its band gap.", "check_against_measurements": {"summary": "Against measurements on chalcogenide films and glasses, this method's mean error, and its root-mean-square error in a change, were: density 3% low and 4% (32 cases, and 1 with no value); Young's modulus 14% low and 20% (32 cases); index 7% high and 11% (18 cases); dielectric constant κ 4% high and 24% (8 cases, and 2 with no value); Tauc gap 22% low and 29% (27 cases). Over amorphous materials of all sorts, they were 1% high and 2% for 50 bond lengths, and 1% high and 13% for 53 coordination numbers. Between like materials the Tauc gap did no better than predicting no change. There were too few cases to judge dielectric constant κ. No formation energy or thermal conductivity was compared. The check didn't have our DFT code's relaxation, spectra and levels, so the errors with those are untested.", "properties": {"density": {"bar": "met", "least_change_taken_as_resolved": "10%"}, "Young's modulus": {"bar": "missed, with an error in a change of 20%, against a bar of 13% and 44% for predicting no change", "least_change_taken_as_resolved": "22%"}, "refractive index": {"bar": "missed, with an error in a change of 11%, against a bar of 3.5% and 22% for predicting no change", "least_change_taken_as_resolved": "13%"}, "mean bond length": {"bar": "missed, with an error in a change of 2.7% among films, against a bar of 2% and 22% for predicting no change", "least_change_taken_as_resolved": "4%"}, "mean coordination number": {"bar": "missed, with an error in a change of 13% (15% among films), against a bar of 10% and 69% for predicting no change", "least_change_taken_as_resolved": "17%"}}, "failed": {"Tauc gap, between like materials": "an error in a change of 29%, against a bar of 9% and 24% for predicting no change"}}, "atoms_in_the_cell": {"Ge": 44, "Sb": 4, "Se": 23, "Te": 28}, "density_g_per_cm3": 5.329, "youngs_modulus_gpa": null, "mean_coordination": 2.99, "mean_bond_length_angstrom": 2.617, "formation_energy_ev_per_atom": -0.018, "refractive_index": 4.511, "bulk_modulus_gpa": null, "shear_modulus_gpa": null, "hse06_gap_between_levels_at_gamma_ev": 0.49, "failures": ["It gave no response to a field. As VASP had left it, its gap in r²SCAN is under 0.25 eV, which is too narrow for a finite field."], "structure_from_the_learned_potential": {"cubic_cell_side_angstrom": 14.126, "positions_angstrom": {"Ge": [[9.262, 10.484, 11.581], [1.851, 2.955, 6.969], [1.281, 8.07, 3.247], [9.644, 0.564, 4.34], [9.803, 1.343, 7.411], [9.105, 13.602, 13.406], [3.884, 5.848, 5.378], [1.558, 7.446, 11.354], [12.065, 7.674, 1.206], [2.402, 4.014, 4.783], [8.047, 6.068, 3.93], [0.588, 5.298, 0.201], [9.25, 11.982, 9.611], [2.129, 12.156, 10.341], [5.301, 0.728, 8.522], [5.573, 9.021, 4.184], [0.598, 2.081, 11.892], [6.941, 12.775, 8.857], [1.249, 7.575, 0.721], [1.973, 12.693, 13.854], [8.102, 4.291, 9.473], [1.778, 0.463, 6.618], [9.702, 6.871, 12.303], [11.265, 4.365, 12.75], [13.471, 10.173, 7.547], [7.373, 9.662, 7.09], [9.105, 12.356, 1.509], [10.541, 5.311, 6.683], [10.368, 0.916, 11.482], [6.117, 1.558, 12.139], [1.422, 1.948, 0.274], [9.745, 8.078, 0.449], [2.804, 9.828, 8.804], [10.53, 8.485, 8.542], [8.592, 9.932, 1.662], [7.76, 1.587, 0.516], [11.072, 2.141, 9.442], [5.031, 13.222, 5.021], [12.836, 13.43, 1.059], [2.984, 2.359, 10.837], [13.534, 1.986, 9.578], [5.285, 11.962, 1.093], [7.463, 3.594, 3.376], [6.671, 5.314, 14.075]], "Sb": [[12.642, 13.276, 6.401], [6.052, 2.439, 5.443], [1.786, 6.716, 6.961], [6.777, 9.673, 12.169]], "Se": [[8.632, 6.149, 1.46], [3.607, 13.167, 7.233], [10.217, 10.722, 7.766], [10.865, 8.692, 10.942], [13.527, 8.496, 13.616], [2.414, 3.98, 0.94], [4.277, 0.261, 10.771], [3.58, 3.207, 8.585], [7.097, 12.67, 12.511], [11.251, 13.234, 9.994], [5.753, 4.877, 6.453], [5.192, 8.625, 6.454], [12.555, 7.854, 7.533], [0.137, 14.005, 8.456], [7.37, 7.097, 11.687], [6.357, 9.623, 0.901], [6.005, 3.22, 1.474], [3.32, 0.473, 0.266], [12.067, 1.927, 12.99], [8.697, 3.508, 6.974], [10.415, 5.72, 4.315], [0.679, 13.231, 4.978], [14.035, 3.768, 8.048]], "Te": [[11.841, 1.788, 5.558], [13.881, 1.53, 2.188], [4.839, 3.93, 11.761], [0.365, 5.607, 4.244], [8.518, 3.676, 12.86], [0.228, 13.41, 12.045], [8.578, 7.024, 7.77], [3.469, 7.209, 9.427], [10.954, 11.463, 13.261], [12.36, 5.004, 1.37], [10.836, 4.699, 9.922], [8.203, 9.205, 4.15], [6.008, 10.323, 9.37], [6.964, 13.573, 2.579], [3.302, 10.962, 12.498], [3.37, 7.416, 13.378], [12.79, 8.715, 3.46], [4.046, 11.053, 3.538], [11.121, 12.655, 3.192], [1.687, 9.463, 6.269], [9.671, 2.431, 2.371], [7.776, 1.543, 9.963], [3.592, 1.823, 4.01], [0.231, 4.94, 11.754], [0.677, 11.651, 1.689], [4.582, 6.871, 3.047], [0.282, 10.033, 10.1], [7.334, 12.426, 6.212]]}}, "structure_relaxed_by_dft": {"cubic_cell_side_angstrom": 14.14, "positions_angstrom": {"Ge": [[9.267, 10.392, 11.483], [1.812, 3.093, 6.997], [1.038, 7.606, 3.381], [9.662, 0.568, 4.355], [9.842, 1.228, 7.637], [9.269, 13.496, 13.422], [3.938, 6.027, 5.108], [0.897, 7.367, 10.927], [11.974, 7.695, 1.206], [2.361, 4.115, 4.779], [8.098, 6.21, 4.108], [0.639, 5.4, 0.099], [9.29, 11.933, 9.522], [2.105, 12.26, 10.535], [5.42, 0.691, 8.619], [5.735, 9.055, 4.008], [0.856, 2.054, 11.847], [6.952, 12.685, 8.765], [1.326, 7.735, 0.555], [2.062, 12.844, 14.043], [8.107, 4.135, 9.641], [1.82, 0.608, 6.586], [9.683, 6.807, 12.347], [11.118, 4.181, 12.873], [13.548, 10.284, 7.819], [7.472, 9.456, 6.916], [9.095, 12.501, 1.621], [10.559, 5.096, 6.788], [10.363, 0.848, 11.545], [6.047, 1.538, 12.346], [1.49, 2.064, 0.231], [9.64, 8.117, 0.436], [2.734, 9.837, 9.213], [10.671, 8.436, 8.521], [8.566, 10.067, 1.58], [7.809, 1.656, 0.613], [11.224, 2.079, 9.561], [4.991, 13.168, 5.006], [12.873, 13.366, 1.11], [3.106, 2.356, 10.795], [13.693, 1.951, 9.578], [5.593, 12.209, 0.414], [7.466, 3.695, 3.508], [6.615, 5.454, 0.205]], "Sb": [[12.709, 13.187, 6.304], [6.003, 2.438, 5.483], [1.758, 7.314, 6.258], [6.778, 9.472, 11.963]], "Se": [[8.67, 6.166, 1.594], [3.671, 13.359, 7.308], [10.215, 10.636, 7.684], [10.889, 8.626, 10.933], [13.426, 8.562, 13.671], [2.411, 4.102, 0.984], [4.303, 0.216, 10.844], [3.608, 3.237, 8.576], [7.142, 12.688, 12.559], [11.269, 13.198, 10.02], [5.591, 4.884, 6.396], [5.356, 8.366, 6.254], [12.815, 7.869, 7.698], [0.232, 14.04, 8.432], [7.367, 6.987, 11.6], [6.323, 9.8, 0.819], [6.037, 3.263, 1.558], [3.406, 0.607, 0.437], [11.814, 1.836, 13.304], [8.665, 3.38, 7.138], [10.44, 5.533, 4.436], [0.739, 13.393, 4.921], [14.006, 3.852, 8.097]], "Te": [[11.802, 1.706, 5.735], [13.904, 1.542, 2.103], [4.845, 3.952, 11.828], [0.045, 5.091, 3.962], [8.405, 3.854, 12.985], [0.239, 13.529, 12.232], [8.711, 6.93, 7.836], [2.909, 7.078, 9.098], [10.954, 11.365, 13.209], [12.367, 4.984, 1.245], [10.837, 4.634, 10.104], [8.471, 9.306, 4.083], [6.019, 10.219, 9.172], [6.909, 13.58, 2.525], [3.414, 11.12, 12.709], [2.987, 7.52, 12.604], [12.739, 8.66, 3.499], [4.029, 10.995, 3.588], [11.23, 12.681, 3.276], [1.921, 10.126, 6.594], [9.677, 2.513, 2.482], [7.903, 1.441, 10.277], [3.57, 1.919, 4.022], [0.143, 4.727, 11.756], [0.755, 11.638, 1.762], [4.778, 6.897, 2.762], [0.178, 10.229, 10.453], [7.305, 12.324, 6.136]]}}, "structure_as_vasp_had_left_it": {"cubic_cell_side_angstrom": 14.164, "positions_angstrom": {"Ge": [[9.243, 10.447, 11.523], [1.735, 3.019, 6.954], [1.261, 7.984, 3.231], [9.688, 0.551, 4.352], [9.85, 1.229, 7.651], [9.241, 13.557, 13.47], [3.891, 5.946, 5.26], [1.358, 7.373, 11.082], [12.005, 7.711, 1.155], [2.322, 4.09, 4.766], [8.119, 6.218, 4.122], [0.653, 5.389, 0.119], [9.278, 11.989, 9.552], [2.076, 12.424, 10.453], [5.407, 0.712, 8.595], [5.678, 9.051, 4.063], [0.835, 2.101, 11.875], [6.957, 12.758, 8.765], [1.246, 7.731, 0.595], [2.077, 12.829, 13.985], [8.115, 4.155, 9.597], [1.728, 0.505, 6.646], [9.706, 6.816, 12.355], [11.147, 4.188, 12.917], [13.529, 10.226, 7.833], [7.418, 9.509, 6.974], [9.089, 12.496, 1.63], [10.574, 5.161, 6.802], [10.352, 0.839, 11.591], [6.069, 1.643, 12.329], [1.492, 2.049, 0.23], [9.651, 8.115, 0.427], [2.792, 10.004, 8.976], [10.594, 8.464, 8.552], [8.558, 10.053, 1.602], [7.875, 1.65, 0.619], [11.203, 2.077, 9.599], [4.93, 13.195, 5.01], [12.908, 13.386, 1.084], [3.077, 2.397, 10.784], [13.679, 1.947, 9.619], [5.591, 12.228, 0.399], [7.492, 3.699, 3.503], [6.628, 5.428, 0.184]], "Sb": [[12.657, 13.123, 6.314], [6.03, 2.442, 5.488], [1.821, 6.965, 6.812], [6.779, 9.47, 12.039]], "Se": [[8.675, 6.171, 1.596], [3.623, 13.332, 7.317], [10.173, 10.67, 7.713], [10.867, 8.68, 10.952], [13.443, 8.532, 13.591], [2.432, 4.079, 0.99], [4.297, 0.279, 10.839], [3.538, 3.219, 8.529], [7.136, 12.731, 12.578], [11.282, 13.223, 10.056], [5.658, 4.876, 6.447], [5.299, 8.426, 6.319], [12.7, 7.868, 7.683], [0.159, 14.023, 8.482], [7.382, 6.992, 11.618], [6.31, 9.807, 0.837], [6.07, 3.236, 1.55], [3.409, 0.576, 0.381], [11.853, 1.837, 13.312], [8.71, 3.393, 7.11], [10.467, 5.566, 4.439], [0.705, 13.257, 4.984], [13.976, 3.818, 8.093]], "Te": [[11.836, 1.654, 5.752], [13.969, 1.501, 2.132], [4.83, 4.024, 11.771], [0.193, 5.459, 3.965], [8.413, 3.834, 12.986], [0.226, 13.552, 12.226], [8.653, 6.946, 7.835], [3.382, 7.246, 9.205], [10.948, 11.421, 13.238], [12.423, 4.998, 1.282], [10.844, 4.648, 10.125], [8.413, 9.298, 4.106], [6.042, 10.305, 9.263], [6.897, 13.605, 2.512], [3.498, 11.22, 12.572], [3.192, 7.537, 13.02], [12.819, 8.728, 3.398], [4.008, 11.007, 3.584], [11.258, 12.697, 3.262], [1.692, 9.781, 6.394], [9.723, 2.519, 2.5], [7.877, 1.464, 10.228], [3.605, 1.939, 3.993], [0.228, 4.812, 11.751], [0.785, 11.618, 1.69], [4.696, 6.866, 2.896], [0.362, 10.162, 10.411], [7.268, 12.352, 6.127]]}}, "notes_on_the_results": {"why_null": "Values of youngs_modulus_gpa, bulk_modulus_gpa and shear_modulus_gpa that aren't known to be sound are left out."}, "run_times": ["melt and quench on a learned NEP in LAMMPS, and an anneal on PET-MAD-S 1.6, 6 runs (99 to 101 atoms): 930 to 1,014 s each on 4 vCPUs (AMD EPYC).", "r²SCAN+rVV10 relaxation in our DFT code, 6 runs (99 to 101 atoms): 85 to 193 s each on 8 vCPUs (AMD EPYC).", "r²SCAN optical spectrum and HSE06 levels in our DFT code, 6 runs (99 to 101 atoms): 104 to 143 s each on 16 vCPUs (AMD EPYC)."]}